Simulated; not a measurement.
{"formula": "CoPt3O6", "space_group": "Cmmm", "property": "surface energy and band edges", "of": {"face": "(1 1 0)", "terminations": ["2 O, with CoPt at 0.89 Å beneath it as cut", "O, with 2 Pt at 0.49 Å beneath it as cut"]}, "method": {"name": "r²SCAN+U (U = 2.3 eV on Co) on a slab", "program": "dft"}, "notes": ["The cut breaks 10.3 Pt–O (1.97 to 2.04 Å) and 5.2 Co–O (2.39 Å) bonds per nm², for the two new faces together.", "The slab's two sides differ, so its energy and stress are their means, and any pair of numbers is in the order of the terminations.", "With a U, the d or f electrons at a face may have several states, and no other was sought.", "The slab is bare and stoichiometric. A learned potential (PET-OMat) chose its cut.", "The values leave out spin–orbit coupling.", "The remaining notes are on the crystal's structure and ground state.", "In our tests on oxides, the gap in r²SCAN with a U missed measured ones by 0.5 eV on average, and was about as often too wide as too narrow.", "r²SCAN+U can choose the wrong magnetic order, or give one to a crystal that really has none."], "caution": "Some of these results are doubtful; see the notes after them.", "values": {"mean_surface_energy_J_per_m2": null, "ionisation_energy_eV": null, "electron_affinity_eV": null}, "structure": {"cell": {"a": 7.067, "b": 9.928, "c": 3.187}, "sites": [["Co", "2a", 0, 0, 0], ["Pt", "2b", 0.5, 0, 0], ["Pt", "4f", 0.25, 0.25, 0.5], ["O", "4j", 0, 0.1482, 0.5], ["O", "8p", 0.2133, 0.3725, 0]], "relaxed_in": "r²SCAN+U (U = 2.3 eV on Co)", "starting_structure": "a calculated one from the Materials Project", "slab": {"atoms": 60, "thickness_A": 17.3, "surface_cell": {"a": 6.37, "b": 6.88, "gamma": 117.6}}}, "ground_state": {"method": "r²SCAN+U", "program": "dft", "energy_above_hull_meV_per_atom": 0, "magnetic_order": "antiferromagnetic"}, "notes_on_the_results": {"notes": ["As cut, the slab has an electric field inside, from a polar cut or from charge that passes between its sides, and it wasn't relaxed. Another termination of this face needn't have one. Such a field tilts a slab's levels, and makes its energy depend on its thickness. So its figures are unreliable, and none is given as a value."], "on_the_method": {"known_error": "None applies, since it gives no value."}}, "run_times": {"this_property": ["The learned potential PET-OMat, first guess at the structure, which DFT may not use (20 atoms): 12 s on 4 vCPUs (AMD EPYC).", "The learned potential PET-OMat, screening and relaxations of candidate slabs, 4 runs: from 67 s (at most 96 atoms, 1 face) to 3.5 min (at most 96 atoms, 9 faces) on 16 vCPUs (Intel Xeon), summing to 9.3 min.", "r²SCAN+U relaxation in a fixed cell, 9 runs (spin-polarised): from 48 s (20 atoms, 150 k-points, 5 steps) to 25 min (80 atoms, 24 k-points, cell with vacuum, 9 steps) on 16 vCPUs, summing to 67 min.", "r²SCAN+U single point, 15 runs (spin-polarised): from 15 s (20 atoms, 175 k-points) to 32 min (120 atoms, 48 k-points, cell with vacuum) on 16 vCPUs, summing to 1.7 h.", "r²SCAN+U single point with band energies (60 atoms, 25 k-points, bands at 20 k-points, spin-polarised, cell with vacuum): 8.6 min on 16 vCPUs (Intel Xeon).", "r²SCAN+U single point with band energies, 2 runs (20 atoms, bands at 1 k-point, spin-polarised): 27 s (45 k-points) and 67 s (75 k-points) on 4 vCPUs (Intel Xeon).", "HSE06 single point with band energies (20 atoms, 45 k-points, bands at 4 k-points, spin-polarised): 38 s on 16 vCPUs (AMD EPYC).", "HSE06 single point (40 atoms, 9 k-points, spin-polarised, cell with vacuum): 1.9 h on 16 vCPUs (Intel Xeon).", "Together these used 80 vCPU-hours.", "These runs were for 5 cuts of its faces together."]}}